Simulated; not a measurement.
{"formula": "BaZn(SO4)2", "space_group": "P-3", "property": "refractive index and optical absorption", "method": {"name": "r²SCAN by independent particles, moved to HSE06's gap, without excitons, local fields, phonons or spin–orbit coupling", "program": "dft", "known_error": "In our tests on 54 crystals with direct gaps over 1.2 eV, it missed the refractive index measured below the gap by 3% on average, while Abbe numbers were about a quarter too high, and absorption near the edge was often only half the measured."}, "notes": ["The onsets share the error of HSE06's gap. In our tests on 19 crystals other than halides to which it gave over 6 eV, HSE06 missed the measured gap, mostly an edge of absorption, by 0.65 eV on average, and was usually too narrow.", "Coordinates of k are in the reciprocal axes of the conventional cell.", "The remaining notes are on the crystal's structure and ground state.", "The gap in r²SCAN is typically 20 to 30% too narrow, by our tests."], "structure": {"cell": {"a": 4.948, "c": 7.542}, "sites": [["Ba", "1a", 0, 0, 0], ["Zn", "1b", 0, 0, 0.5], ["S", "2d", "1/3", "2/3", 0.2684], ["O", "2d", "1/3", "2/3", 0.0711], ["O", "6g", 0.0791, 0.3592, 0.3278]], "relaxed_in": "r²SCAN", "starting_structure": "a calculated one from the Alexandria database"}, "values": {"refractive_index_at_long_wavelengths": 1.65, "electronic_permittivity": 2.73, "refractive_index_at_589_nm": 1.66, "birefringence_at_long_wavelengths": 0.002, "birefringence_at_589_nm": 0.002, "abbe_number": 79, "onset_of_direct_absorption_at_1_per_μm_eV": 8.42, "onset_above_band_gap_eV": 1.06, "onset_of_direct_absorption_at_10_per_μm_eV": 8.79, "direct_absorption_at_589_nm_per_μm": 0, "efficiency_of_an_ideal_solar_cell_0.5_μm_thick_by_direct_absorption_percent": 0.0}, "ground_state": {"method": "r²SCAN", "program": "dft", "energy_above_hull_meV_per_atom": 9, "magnetic_order": "none"}, "notes_on_the_results": {"notes": ["Every transition is moved up by 1.29 eV, which makes the least direct gap 7.66 eV, as in HSE06. The band gap in HSE06 is 7.36 eV, and without phonons nothing is absorbed between the two.", "The transition across r²SCAN's least direct gap, at a point near k = (0, 0, 0.12), is weak: its Kane energy 2|p|²/m is 0.06 eV, as a mean over polarisations (0.09 across c and 0.00 along c). That is summed over the 2 transitions within about 0.03 eV of the lowest. The first transition at that point whose mean Kane energy is 1 eV or more lies 1.71 eV higher.", "Direct absorption that is under 1 per μm, but can still matter in a thick piece, begins at the least direct gap of 7.66 eV.", "Some polarisation reaches 1 per μm at 8.29 eV, and at 8.50 eV all of them do, a spread of 0.20 eV. By axis, it is first reached at 8.50 eV across c and 8.29 eV along c.", "Up to 15 eV, the mean ε₂, smoothed, has peaks of 2.4 at 10.2 eV, 4.0 at 11.4 eV and 3.9 at 12.4 eV."]}, "run_times": {"this_property": ["HSE06 single point with band energies (12 atoms, 36 k-points, bands at 4 k-points): 11 s on 16 vCPUs (AMD EPYC).", "r²SCAN single point with independent-particle optics, 2 runs (12 atoms, 150 k-points): 14 s (1 k-point for the optics, 30 empty bands) and 23 min (43 empty bands) on 4 vCPUs (AMD EPYC).", "Together these used 95 vCPU-minutes."]}}